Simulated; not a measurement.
{"fragment": "Si(CH3)2(OH)", "formula": "SiC2H7O", "face": "Mo(110)", "about": "Part of a network of reactions for the thermal atomic layer deposition of Mo on itself. The slab was cut from the crystal at rev-vdW-DF2's lattice (a = 3.149 Å), and is 6.7 Å thick, with its lowest 50% of atoms held. In rev-vdW-DF2's tests of this slab with Cl, CO and an adatom, a finer k-mesh than the energies' moved an energy of adsorption by up to 0.03 eV (1.5%), a wider cell (where the site was the same) by 0.02 eV (0.8%), and more held layers by 0.02 eV (0.9%), where the percentages are of those energies' mean size. ", "method": "Plane-wave PAW DFT. rev-vdW-DF2 made the structures and vibrations, from starts that learned potentials proposed, and r²SCAN+rVV10, optB88-vdW and RPBE are single points on those structures. optB88-vdW is close kin to rev-vdW-DF2, so their agreement shows little, and RPBE has no dispersion, so it binds large fragments too weakly. A star marks what is adsorbed. Each fragment is alone in its cell on a clean face, where a film that grows is crowded and rough. Energies are electronic, with no zero-point energy unless they say so. The slab is Mo64, with its lowest 32 atoms held, in a cell of 1.12 nm² by 25 Å, with a dipole correction. Its k-mesh is 2×2 shifted for structures and 3×3 for energies, which are extrapolated from a Gaussian smearing of 0.2 eV. Each energy had a search for lower electronic states. rev-vdW-DF2's also tested for a magnet, and the other methods have spin only where it found one. Free molecules and solids were relaxed in rev-vdW-DF2 too, in cells and meshes of their own, and each method has one cutoff for them and the slab. Atoms count as bonded within 1.22 times the sum of their covalent radii plus 0.1 Å, and hollows of different stacking aren't told apart. Wavenumbers are with the slab held still, so by the reduced mass the stretch of a bond to one of its atoms is too low, by up to about half where that atom is much the lighter.", "search": "The learned potential PET-MAD relaxed 112 starts, which were made by docking it at random sites. It then tried 64 changes to the lowest. Another learned potential relaxed 144 more starts. DFT relaxed 5 of the proposed structures.", "known_errors": ["Against 9 binding energies of H, O and small molecules on Ru, Rh and Ir, derived from measurements, the mean absolute error was 0.33 eV (29% of the mean size) in rev-vdW-DF2, 0.49 (43%) in r²SCAN+rVV10, 0.33 (29%) in optB88-vdW and 0.29 (25%) in RPBE. In rev-vdW-DF2, all of them were too strong. RPBE's error is mostly that of NH₃ and two alkanes, which it binds too weakly or not at all. In rev-vdW-DF2, 7 differences between them of over 0.2 eV (0.61 on average) were 25% off, and 100% had the right sign. So rev-vdW-DF2 missed our pass mark (0.2 eV and 25%, with differences under 50% off and 85% right in sign). Trends between faces are barely tested. No measured case had a halogen, a precursor or a large ligand, or was on Mo or a compound.", "A random 75 early fragments were searched again, about three times as hard and from another seed. In rev-vdW-DF2 that found a state over 0.1 eV lower (3% of a mean formation energy) in 6 of them, by at most 0.8 eV. The larger ones among them had had about 50 to 65 starts on PET-MAD, where later ones have 112."], "formation_energy_eV": {"reaction": "2 CH4(g) + SiH4(g) + H2O(g) → Si(CH3)2(OH)* + 3.5 H2(g)", "rev-vdW-DF2": -1.91, "r²SCAN+rVV10": -2.11, "optB88-vdW": -1.9, "RPBE": -0.55, "range": "1.56 eV, 96% of their mean size (0.21 eV without RPBE)", "signs": "agree"}, "in_rev-vdW-DF2": {"bonded": "Si to 3 Mo; C to 1 Mo; O to 1 Mo", "bonds_to_the_slab_Å": {"Si5–Mo(s)": [2.58, 2.77, 2.85], "C6–Mo(s)": [2.69], "O10–Mo(s)": [2.24]}, "own_bonds_Å": {"C1–Si5": 1.89, "Si5–C6": 1.91, "Si5–O10": 1.77}, "bader_charge_e": -0.34, "bader_charges_e": {"C1": -0.7, "Si5": 1.8, "C6": -0.75, "O10": -1.36}, "work_function_eV": {"clean": 4.84, "with_it": 4.13}, "d_band_centre_of_the_bonded_atoms_when_clean_eV": -0.21, "largest_move_of_a_slab_atom_Å": 0.11, "wavenumbers_cm-1": "71 87 103 121 176 190 207 239 241 275 353 495 584 631 661 705 712 747 813 852 1219 1277 1295 1392 1405 1408 2594 2924 2943 3008 3015 3026 3614", "poses_and_their_eV_above_it_on_the_structures_mesh": [["Si to 3 Mo; C to 1 Mo; O to 1 Mo", 0.0], ["Si to 3 Mo; O to 1 Mo", 0.06], ["Si to 3 Mo; O to 2 Mo", 0.07], ["Si to 3 Mo; C to 1 Mo; O to 1 Mo", 0.13], ["Si to 3 Mo; O to 1 Mo", 0.2]], "structure_Å": "C1 0.00 0.00 3.67; H2 0.02 1.09 3.51; H3 0.52 -0.25 4.61; H4 -1.05 -0.30 3.76; Si5 0.81 -0.91 2.22; C6 0.93 -2.73 2.79; H7 1.86 -2.83 3.37; H8 0.97 -3.60 2.06; H9 0.05 -2.95 3.42; O10 2.50 -0.39 2.31; H11 2.67 0.46 2.76; Mo(s) 0.67 -2.69 0.11; Mo(s) -0.25 -0.11 0.01; Mo(s) 2.52 -0.09 0.09"}, "run_times": ["a search for a fragment's poses with the learned potential PET-MAD (75 atoms): 289 s on 16 vCPUs (AMD EPYC).", "relaxations with a learned potential, and not DFT (75 atoms): 9 s on one shared H100.", "rev-vdW-DF2 relaxation of a slab, 6 runs (64 to 75 atoms): 29 to 379 s each on 16 vCPUs (AMD EPYC, Intel Xeon).", "rev-vdW-DF2 single point on a slab, with a search for lower electronic states, 4 runs (64 to 75 atoms): 20 to 867 s each on 16 vCPUs (AMD EPYC, Intel Xeon).", "r²SCAN+rVV10 single point on a slab, with a search for lower electronic states, 2 runs (64 to 75 atoms): 166 to 186 s each on 16 vCPUs (AMD EPYC).", "optB88-vdW single point on a slab, with a search for lower electronic states, 2 runs (64 to 75 atoms): 41 to 50 s each on 16 vCPUs (AMD EPYC).", "RPBE single point on a slab, with a search for lower electronic states, 2 runs (64 to 75 atoms): 45 to 61 s each on 16 vCPUs (AMD EPYC).", "rev-vdW-DF2 force constants of an adsorbate by finite differences in the DFT code, 2 runs (75 atoms): 635 to 699 s each on 16 vCPUs (AMD EPYC, Intel Xeon)."]}